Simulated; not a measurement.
{"formula": "Y2MgGa", "space_group": "P4/mmm", "property": "orbital make-up of the electronic states", "method": {"name": "r²SCAN, with Löwdin's projections of the states", "program": "our DFT code", "known_error": "In our tests on 61 crystals, our DFT code and VASP agreed within 0.05 eV on a centre and 1 point on a share nine times in ten, but another choice of orbitals often changes a share by 10 to 60% of itself, and typically moves a centre by 0.1 eV, or by 0.3 for an early metal's d and 0.7 for a metal's p."}, "notes": ["Our DFT code projects the states on free atoms' orbitals, made orthogonal by Löwdin's method, and our own script averages over energy, so counts and shares are approximate.", "A shell's centre is the mean energy of the middle 80% of its filled states, over all its element's atoms, and its marks are the means around their 10% and 90% points. Its count includes its share of the bonds, so a formally empty shell has one too.", "Energies are from the Fermi level, and states are counted down to −17 eV. A shell may have gaps between its marks, so its centre is a mean and needn't be a level. Weight in a distant band can pull a mark far out, and the centre too.", "Densities of states are of both spins, and are converged to about 5%, except beside narrow peaks and in dips. Those at the Fermi level are averaged over about 0.1 eV, so beside a steep edge they take in its tail.", "The rest of the states lies in shells that aren't named, such as most elements' outer s, or in no orbital, as between the atoms. Most metals' empty p shells aren't projected on, so their neighbours' counts and shares take in part of that weight.", "The d shell of Y is wide enough to take in part of the neighbours' states, so its weight in the filled states and at the Fermi level can be too high."], "values": {"filled_shells": {"Y 4d": {"electrons_per_atom": 2.3, "centre_eV": -1.54, "lower_mark_eV": -4.5, "upper_mark_eV": -0.3}, "Ga 4s": {"electrons_per_atom": 1.2, "centre_eV": -6.36, "lower_mark_eV": -7.5, "upper_mark_eV": -4.0}, "Ga 4p": {"electrons_per_atom": 2.4, "centre_eV": -1.93, "lower_mark_eV": -4.2, "upper_mark_eV": -0.5}}, "states_at_the_fermi_level_per_eV_per_atom": 0.5, "mean_states_per_eV_per_atom_in_ranges_from_the_fermi_level": {"−1.5 to 0 eV": 0.7, "−0.3 to 0 eV": 0.63, "0 to 0.3 eV": 0.64, "0 to 1.5 eV": 0.89}, "shares_at_the_fermi_level_percent": {"Y 4d": 75, "Ga 4p": 11, "Ga 4s": 1, "the rest": 14}, "states_at_the_fermi_level_per_eV_per_atom_of_its_element": {"Y 4d": 0.75, "Ga 4s": 0.012, "Ga 4p": 0.21}}, "structure": {"cell": {"a": 3.672, "c": 7.395}, "sites": [["Y", "2g", 0, 0, 0.2679], ["Mg", "1c", 0.5, 0.5, 0], ["Ga", "1d", 0.5, 0.5, 0.5]], "relaxed_in": "r²SCAN", "starting_structure": "a calculated one from the Alexandria database"}, "ground_state": {"method": "r²SCAN", "program": "our DFT code", "energy_above_hull_meV_per_atom": 57, "magnetic_order": "none"}, "notes_on_the_results": {"notes": ["Within 1.5 eV of the Fermi level the density of states, per eV and atom and averaged over about 0.1 eV, is highest (1.48) at +0.95 eV. Within 1.5 eV of the Fermi level it is lowest (0.42) at +0.45 eV."]}, "run_times": {"this_property": ["Our DFT code, r²SCAN single point with density of states (4 atoms, 500 k-points, 2,916-point k-mesh for the density of states): 21 s on 4 vCPUs (AMD EPYC)."]}}